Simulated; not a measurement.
{"material": "amorphous La₀.₉Ti₀.₁O₁.₅₅ on GaP", "family": "amorphous insulators on silicon, germanium and other cubic channels", "design": {"channel": "GaP", "host": "La", "guest": "Ti", "share": 0.1, "nitrogen": 0}, "what": "one periodic stack of amorphous La₀.₉Ti₀.₁O₁.₅₅ and GaP(001), with two interfaces", "formula": "Ga48La38Ti4O77P40", "method": "A stack is periodic, with two abrupt interfaces on GaP(001), and has no native oxide, interlayer, hydrogen or fixed charge. Both of the channel's faces end in Ga. The insulator has just enough extra anions to take the electrons of the faces' cut bonds. The insulator was melted and quenched between the faces by the learned potential PET-MAD, with every mass set to 25 u, under restraints that keep the channel whole, its back bonds free of anions, the anions apart and the film unpolarised. Then r²SCAN relaxed it for up to about eight steps at one k-point, with the channel's inner planes held, and lined up the two sides by the potentials at their atoms. The insulator's edges are medians over 6 cells of the glass alone, which PET-MAD quenched and r²SCAN relaxed. They are from PBE0 with 1/ε∞ of exact exchange, in one snapshot of PET-MAD's zero-point and 300 K vibrations. The channel's edges are HSE06's at r²SCAN's lattice, with the valence edge raised as spin–orbit coupling raises r²SCAN's. The code is our DFT code, but for the channel's lattice and spin–orbit shift and the glass's ε∞, which are VASP's.", "check_against_measurements": {"summary": "This method failed its check, against internal photoemission from one group on 12 channels and photoemission from seven groups on silicon. Between channels, a change in the insulator's conduction edge over the channel's valence edge was 0.68 eV off (root mean square), where 0.5 was allowed and predicting no change gives 0.70. A change of insulator was 0.69 eV off for electrons, against 0.64, and 0.87 for holes, against 0.92. Without silica, both were about twice as far off as predicting no change. Against internal photoemission, the conduction edges of insulators other than silica lay 0.5 eV too low on silicon, on average, and 0.5 eV too high on germanium. Barriers for holes were 0.7 eV too high on average, and Al₂O₃'s and HfO₂'s on silicon 0.9 to 2.3 eV too high. Nine of the alloy channels weren't compared, SiGe among them. The channel's gap, which the barrier for electrons subtracts, is unchecked, as are the density, the permittivity and the bonds.", "properties": {}}, "caveats": ["The potential feels no long-range field, and it sets where the ions near the interface end up, and so the interface's dipole. Melting eight pairs again in r²SCAN moved their mean barriers by up to 0.7 eV, and the standard errors leave that out.", "A stack has a gap if r²SCAN gives it over 0.3 eV at its one k-point. The others are averaged in, and the mean is unsound if they are the majority.", "By our own rule, a cell is partly crystallised if its cations' strongest Bragg peak is over half a perfect crystal's. Glassy ones have 0.15 to 0.4 of it, and some lie between.", "The hybrid's gaps of these glasses can miss those of real films by about 2 eV either way. Silica's is 9.9 eV against a measured 8.9 (Afanas'ev and Stesmans, 2000)."], "this_stack": {"electron_barrier_ev": 1.256, "hole_barrier_ev": 1.625, "r2scan_gap_at_one_k_point_ev": 2.09}, "mean_of_all_stacks": {"electron_barrier_ev": 1.304, "hole_barrier_ev": 1.574, "percent_with_a_gap": 100.0}, "partly_crystallised": false, "strongest_bragg_peak_of_the_cations": 0.401, "mean_atom_of_the_channel_faces": {"bonds_to_insulator_anions": 1.938, "bonds_to_insulator_cations": 0.0, "bonds_along_the_face": 0.0, "share_with_under_four_bonds": 0.062}, "largest_force_left_ev_angstrom": 0.119, "quench_ps": 13.8, "structure_from_learned_potential": {"lattice_angstrom": [[10.9, 0.0, 0.0], [0.0, 10.9, 0.0], [0.0, 0.0, 33.032]], "sites_fractional": [["Ga", 0.0118, 0.0127, 0.4093], ["Ga", 0.2261, 0.2462, 0.4074], ["Ga", 0.003, 0.5059, 0.4116], ["Ga", 0.2217, 0.7202, 0.4208], ["Ga", 0.5069, 0.0088, 0.3998], ["Ga", 0.7872, 0.2795, 0.4175], ["Ga", 0.4577, 0.4518, 0.421], ["Ga", 0.8004, 0.7848, 0.4197], ["P", 0.1169, 0.3791, 0.3678], ["P", 0.3673, 0.1282, 0.3676], ["P", 0.1312, 0.8687, 0.374], ["P", 0.3715, 0.6167, 0.3783], ["P", 0.6222, 0.3716, 0.3787], ["P", 0.8772, 0.1341, 0.3719], ["P", 0.6401, 0.8712, 0.3732], ["P", 0.8752, 0.635, 0.3738], ["Ga", 0.9981, 0.2501, 0.3282], ["Ga", 0.2468, 0.9934, 0.329], ["Ga", 0.0021, 0.7517, 0.3305], ["Ga", 0.2525, 0.5035, 0.3307], ["Ga", 0.5058, 0.2544, 0.3302], ["Ga", 0.7538, 0.0045, 0.33], ["Ga", 0.4976, 0.7438, 0.3329], ["Ga", 0.7449, 0.502, 0.3334], ["P", 0.125, 0.125, 0.2887], ["P", 0.375, 0.375, 0.2887], ["P", 0.125, 0.625, 0.2887], ["P", 0.375, 0.875, 0.2887], ["P", 0.625, 0.125, 0.2887], ["P", 0.875, 0.375, 0.2887], ["P", 0.625, 0.625, 0.2887], ["P", 0.875, 0.875, 0.2887], ["Ga", 0.0, 0.0, 0.2475], ["Ga", 0.25, 0.25, 0.2475], ["Ga", 0.0, 0.5, 0.2475], ["Ga", 0.25, 0.75, 0.2475], ["Ga", 0.5, 0.0, 0.2475], ["Ga", 0.75, 0.25, 0.2475], ["Ga", 0.5, 0.5, 0.2475], ["Ga", 0.75, 0.75, 0.2475], ["P", 0.125, 0.375, 0.2062], ["P", 0.375, 0.125, 0.2062], ["P", 0.125, 0.875, 0.2062], ["P", 0.375, 0.625, 0.2062], ["P", 0.625, 0.375, 0.2062], ["P", 0.875, 0.125, 0.2062], ["P", 0.625, 0.875, 0.2062], ["P", 0.875, 0.625, 0.2062], ["Ga", 0.0, 0.25, 0.165], ["Ga", 0.25, 0.0, 0.165], ["Ga", 0.0, 0.75, 0.165], ["Ga", 0.25, 0.5, 0.165], ["Ga", 0.5, 0.25, 0.165], ["Ga", 0.75, 0.0, 0.165], ["Ga", 0.5, 0.75, 0.165], ["Ga", 0.75, 0.5, 0.165], ["P", 0.125, 0.125, 0.1237], ["P", 0.375, 0.375, 0.1237], ["P", 0.125, 0.625, 0.1237], ["P", 0.375, 0.875, 0.1237], ["P", 0.625, 0.125, 0.1237], ["P", 0.875, 0.375, 0.1237], ["P", 0.625, 0.625, 0.1237], ["P", 0.875, 0.875, 0.1237], ["Ga", 0.0007, 0.9961, 0.0834], ["Ga", 0.253, 0.2494, 0.0838], ["Ga", 0.007, 0.5002, 0.0812], ["Ga", 0.2474, 0.7449, 0.0796], ["Ga", 0.5025, 0.9946, 0.0832], ["Ga", 0.7521, 0.2491, 0.0826], ["Ga", 0.5056, 0.5015, 0.0792], ["Ga", 0.7466, 0.7467, 0.0805], ["P", 0.138, 0.3713, 0.0398], ["P", 0.3819, 0.1256, 0.0444], ["P", 0.1156, 0.8742, 0.0375], ["P", 0.3738, 0.6204, 0.0345], ["P", 0.639, 0.3716, 0.0365], ["P", 0.8746, 0.1181, 0.0429], ["P", 0.6099, 0.8669, 0.0376], ["P", 0.8785, 0.623, 0.0381], ["Ga", 0.0239, 0.2236, 0.0052], ["Ga", 0.2473, 0.015, 0.005], ["Ga", 0.9483, 0.7896, 0.9962], ["Ga", 0.293, 0.453, 0.995], ["Ga", 0.5126, 0.2345, 0.0001], ["Ga", 0.7281, 0.0117, 0.0035], ["Ga", 0.4594, 0.772, 0.9895], ["Ga", 0.8109, 0.4483, 0.9982], ["O", 0.305, 0.8284, 0.5898], ["O", 0.0317, 0.9032, 0.783], ["O", 0.7409, 0.0036, 0.8981], ["La", 0.511, 0.2417, 0.5817], ["O", 0.6152, 0.1126, 0.9733], ["O", 0.9411, 0.4166, 0.7407], ["La", 0.2962, 0.0324, 0.4763], ["La", 0.885, 0.37, 0.8155], ["O", 0.9891, 0.7623, 0.9429], ["La", 0.5531, 0.7974, 0.6954], ["Ti", 0.2685, 0.011, 0.5702], ["O", 0.4143, 0.3251, 0.779], ["La", 0.5175, 0.9911, 0.9153], ["La", 0.3795, 0.5725, 0.605], ["O", 0.5502, 0.8845, 0.8344], ["O", 0.23, 0.4977, 0.9449], ["O", 0.8331, 0.9093, 0.9719], ["La", 0.8559, 0.2152, 0.9085], ["La", 0.9789, 0.8137, 0.519], ["La", 0.4555, 0.3974, 0.7044], ["O", 0.4287, 0.676, 0.5379], ["O", 0.945, 0.8243, 0.5911], ["O", 0.977, 0.9181, 0.8771], ["La", 0.9778, 0.7249, 0.8275], ["O", 0.3155, 0.4033, 0.8624], ["La", 0.3098, 0.0624, 0.6699], ["O", 0.6415, 0.0607, 0.55], ["O", 0.2656, 0.1512, 0.5403], ["O", 0.8818, 0.9888, 0.5243], ["Ti", 0.3868, 0.8587, 0.8315], ["O", 0.7541, 0.4579, 0.5525], ["La", 0.4305, 0.1146, 0.7671], ["O", 0.7858, 0.7601, 0.8814], ["La", 0.7046, 0.0034, 0.4859], ["O", 0.4114, 0.0691, 0.6039], ["O", 0.0407, 0.3354, 0.6517], ["O", 0.6842, 0.3542, 0.6906], ["O", 0.8818, 0.1531, 0.8356], ["O", 0.2975, 0.9664, 0.8012], ["O", 0.4491, 0.1662, 0.8929], ["O", 0.3267, 0.4087, 0.56], ["O", 0.7145, 0.4838, 0.7924], ["O", 0.9132, 0.3207, 0.9754], ["O", 0.1377, 0.1221, 0.9753], ["La", 0.0276, 0.5294, 0.92], ["La", 0.8749, 0.8794, 0.7288], ["La", 0.1242, 0.8049, 0.628], ["O", 0.3523, 0.8493, 0.8848], ["O", 0.0851, 0.386, 0.5241], ["O", 0.6959, 0.7686, 0.5565], ["La", 0.3525, 0.6084, 0.894], ["O", 0.5017, 0.0263, 0.4534], ["La", 0.5993, 0.6613, 0.7984], ["O", 0.1326, 0.1203, 0.4342], ["O", 0.687, 0.9332, 0.6385], ["O", 0.9298, 0.238, 0.5745], ["O", 0.1971, 0.6066, 0.6375], ["O", 0.5315, 0.5527, 0.8571], ["O", 0.212, 0.1019, 0.7279], ["O", 0.2366, 0.4224, 0.7205], ["La", 0.7762, 0.7187, 0.6225], ["La", 0.6325, 0.6133, 0.5121], ["O", 0.3705, 0.7153, 0.8061], ["O", 0.1632, 0.0405, 0.6135], ["La", 0.7089, 0.5649, 0.8956], ["O", 0.3268, 0.3431, 0.4401], ["O", 0.4907, 0.5093, 0.4714], ["O", 0.3445, 0.8721, 0.6947], ["O", 0.0919, 0.278, 0.7939], ["La", 0.6821, 0.1276, 0.6871], ["O", 0.2775, 0.8007, 0.4679], ["La", 0.8831, 0.3337, 0.5112], ["O", 0.0332, 0.3197, 0.8949], ["La", 0.8275, 0.3706, 0.6221], ["O", 0.8179, 0.5251, 0.9494], ["O", 0.1158, 0.5986, 0.4422], ["O", 0.1625, 0.9232, 0.5311], ["Ti", 0.2941, 0.7791, 0.5281], ["O", 0.3949, 0.3288, 0.9724], ["O", 0.8768, 0.5506, 0.6538], ["La", 0.1402, 0.2926, 0.5834], ["O", 0.5434, 0.6029, 0.7306], ["O", 0.5057, 0.7092, 0.9407], ["O", 0.7288, 0.3469, 0.8771], ["O", 0.4702, 0.1753, 0.701], ["O", 0.9122, 0.5416, 0.8584], ["La", 0.7295, 0.9981, 0.8183], ["O", 0.886, 0.0908, 0.7085], ["La", 0.2609, 0.4832, 0.4992], ["La", 0.2019, 0.8137, 0.7499], ["O", 0.1128, 0.6329, 0.7759], ["O", 0.1475, 0.6832, 0.881], ["O", 0.3499, 0.9127, 0.9705], ["O", 0.5469, 0.6988, 0.6309], ["O", 0.7586, 0.7345, 0.6956], ["La", 0.0773, 0.5335, 0.6906], ["O", 0.639, 0.9685, 0.7376], ["O", 0.6902, 0.2062, 0.6181], ["O", 0.7593, 0.2034, 0.4666], ["O", 0.1709, 0.6719, 0.5351], ["O", 0.4478, 0.3818, 0.6335], ["La", 0.7627, 0.5213, 0.7214], ["O", 0.7917, 0.7829, 0.7901], ["O", 0.3955, 0.9383, 0.5296], ["O", 0.8944, 0.4022, 0.4395], ["O", 0.5935, 0.1492, 0.8098], ["O", 0.9091, 0.9081, 0.44], ["O", 0.0574, 0.7854, 0.6959], ["La", 0.0864, 0.0799, 0.8241], ["La", 0.1632, 0.8847, 0.9172], ["La", 0.2491, 0.2578, 0.9129], ["O", 0.7399, 0.7503, 0.4699], ["La", 0.0445, 0.2339, 0.7191], ["O", 0.1856, 0.0705, 0.8845], ["La", 0.8242, 0.0427, 0.588], ["La", 0.5332, 0.8804, 0.5832], ["Ti", 0.8516, 0.8759, 0.9112], ["La", 0.5237, 0.3235, 0.8455], ["La", 0.2288, 0.441, 0.7923]]}, "structure_after_r2scan": {"lattice_angstrom": [[10.9, 0.0, 0.0], [0.0, 10.9, 0.0], [0.0, 0.0, 33.032]], "sites_fractional": [["Ga", 0.0128, 0.0139, 0.4095], ["Ga", 0.2272, 0.2463, 0.4067], ["Ga", 0.0044, 0.5072, 0.411], ["Ga", 0.222, 0.7249, 0.4205], ["Ga", 0.5059, 0.0109, 0.3998], ["Ga", 0.7866, 0.2811, 0.4165], ["Ga", 0.4561, 0.4528, 0.421], ["Ga", 0.8023, 0.7875, 0.4202], ["P", 0.1174, 0.3796, 0.3673], ["P", 0.3667, 0.1286, 0.3665], ["P", 0.1299, 0.8696, 0.3731], ["P", 0.3709, 0.6177, 0.378], ["P", 0.6213, 0.3733, 0.3782], ["P", 0.8776, 0.1349, 0.3714], ["P", 0.64, 0.8726, 0.3735], ["P", 0.8751, 0.6367, 0.3738], ["Ga", 0.9985, 0.2503, 0.328], ["Ga", 0.2464, 0.9931, 0.3288], ["Ga", 0.0017, 0.7518, 0.3304], ["Ga", 0.2533, 0.5043, 0.3307], ["Ga", 0.5062, 0.2548, 0.3302], ["Ga", 0.7537, 0.0046, 0.3302], ["Ga", 0.4981, 0.7441, 0.3334], ["Ga", 0.745, 0.5028, 0.3336], ["P", 0.125, 0.125, 0.2887], ["P", 0.375, 0.375, 0.2887], ["P", 0.125, 0.625, 0.2887], ["P", 0.375, 0.875, 0.2887], ["P", 0.625, 0.125, 0.2887], ["P", 0.875, 0.375, 0.2887], ["P", 0.625, 0.625, 0.2887], ["P", 0.875, 0.875, 0.2887], ["Ga", 0.0, 0.0, 0.2475], ["Ga", 0.25, 0.25, 0.2475], ["Ga", 0.0, 0.5, 0.2475], ["Ga", 0.25, 0.75, 0.2475], ["Ga", 0.5, 0.0, 0.2475], ["Ga", 0.75, 0.25, 0.2475], ["Ga", 0.5, 0.5, 0.2475], ["Ga", 0.75, 0.75, 0.2475], ["P", 0.125, 0.375, 0.2062], ["P", 0.375, 0.125, 0.2062], ["P", 0.125, 0.875, 0.2062], ["P", 0.375, 0.625, 0.2062], ["P", 0.625, 0.375, 0.2062], ["P", 0.875, 0.125, 0.2062], ["P", 0.625, 0.875, 0.2062], ["P", 0.875, 0.625, 0.2062], ["Ga", 0.0, 0.25, 0.165], ["Ga", 0.25, 0.0, 0.165], ["Ga", 0.0, 0.75, 0.165], ["Ga", 0.25, 0.5, 0.165], ["Ga", 0.5, 0.25, 0.165], ["Ga", 0.75, 0.0, 0.165], ["Ga", 0.5, 0.75, 0.165], ["Ga", 0.75, 0.5, 0.165], ["P", 0.125, 0.125, 0.1237], ["P", 0.375, 0.375, 0.1237], ["P", 0.125, 0.625, 0.1237], ["P", 0.375, 0.875, 0.1237], ["P", 0.625, 0.125, 0.1237], ["P", 0.875, 0.375, 0.1237], ["P", 0.625, 0.625, 0.1237], ["P", 0.875, 0.875, 0.1237], ["Ga", 0.9998, 0.9963, 0.0839], ["Ga", 0.2511, 0.2517, 0.0838], ["Ga", 0.0064, 0.5018, 0.081], ["Ga", 0.2467, 0.7452, 0.0796], ["Ga", 0.501, 0.9953, 0.0832], ["Ga", 0.751, 0.2508, 0.0828], ["Ga", 0.5045, 0.5034, 0.0792], ["Ga", 0.745, 0.7479, 0.0802], ["P", 0.1367, 0.3734, 0.0395], ["P", 0.3799, 0.1275, 0.0452], ["P", 0.1145, 0.8744, 0.0387], ["P", 0.3737, 0.6237, 0.0351], ["P", 0.6379, 0.3757, 0.0375], ["P", 0.8732, 0.1184, 0.0442], ["P", 0.6074, 0.868, 0.0378], ["P", 0.8783, 0.6264, 0.0385], ["Ga", 0.0241, 0.2206, 0.0058], ["Ga", 0.2469, 0.0141, 0.006], ["Ga", 0.946, 0.7966, 0.997], ["Ga", 0.2908, 0.461, 0.9945], ["Ga", 0.5082, 0.2407, 0.0016], ["Ga", 0.7227, 0.0181, 0.0047], ["Ga", 0.4574, 0.7748, 0.9888], ["Ga", 0.8125, 0.4501, 0.9994], ["O", 0.2955, 0.8369, 0.5878], ["O", 0.0035, 0.9309, 0.7846], ["O", 0.7429, 0.0258, 0.9023], ["La", 0.4886, 0.2478, 0.581], ["O", 0.6102, 0.1204, 0.9757], ["O", 0.9257, 0.4337, 0.7399], ["La", 0.2975, 0.0448, 0.4779], ["La", 0.8707, 0.389, 0.8157], ["O", 0.9841, 0.777, 0.9431], ["La", 0.5232, 0.7967, 0.6944], ["Ti", 0.2666, 0.0153, 0.5711], ["O", 0.4097, 0.3306, 0.7795], ["La", 0.5154, 0.0161, 0.9145], ["La", 0.3668, 0.577, 0.605], ["O", 0.5349, 0.9361, 0.8327], ["O", 0.2307, 0.5095, 0.9447], ["O", 0.828, 0.9143, 0.9745], ["La", 0.8502, 0.2416, 0.9106], ["La", 0.9771, 0.8247, 0.5202], ["La", 0.4375, 0.401, 0.7073], ["O", 0.4204, 0.679, 0.5375], ["O", 0.9431, 0.8387, 0.5922], ["O", 0.9701, 0.9326, 0.8778], ["La", 0.9767, 0.7417, 0.8273], ["O", 0.3105, 0.4232, 0.8611], ["La", 0.2916, 0.0892, 0.6714], ["O", 0.636, 0.0612, 0.5486], ["O", 0.2822, 0.1603, 0.5423], ["O", 0.879, 0.0017, 0.5234], ["Ti", 0.3791, 0.8788, 0.833], ["O", 0.7541, 0.4619, 0.5491], ["La", 0.4627, 0.1076, 0.7716], ["O", 0.7693, 0.782, 0.8851], ["La", 0.6998, 0.0056, 0.4856], ["O", 0.4069, 0.067, 0.6069], ["O", 0.0298, 0.3407, 0.6524], ["O", 0.6652, 0.3616, 0.6877], ["O", 0.885, 0.1743, 0.8401], ["O", 0.2876, 0.9792, 0.7998], ["O", 0.4521, 0.188, 0.891], ["O", 0.327, 0.4172, 0.5584], ["O", 0.6971, 0.4913, 0.7911], ["O", 0.9048, 0.3157, 0.9793], ["O", 0.136, 0.1176, 0.9763], ["La", 0.0272, 0.5484, 0.9182], ["La", 0.8436, 0.8937, 0.7295], ["La", 0.1221, 0.8208, 0.6315], ["O", 0.3543, 0.8665, 0.8872], ["O", 0.0861, 0.3819, 0.522], ["O", 0.6929, 0.7694, 0.5573], ["La", 0.3494, 0.6251, 0.8912], ["O", 0.5011, 0.0356, 0.4526], ["La", 0.5954, 0.6758, 0.7984], ["O", 0.1333, 0.121, 0.4332], ["O", 0.6868, 0.942, 0.6364], ["O", 0.9275, 0.2479, 0.5742], ["O", 0.1894, 0.6211, 0.6392], ["O", 0.5345, 0.5677, 0.8584], ["O", 0.1612, 0.0831, 0.7242], ["O", 0.2233, 0.432, 0.7211], ["La", 0.7726, 0.7345, 0.6246], ["La", 0.6312, 0.6176, 0.5122], ["O", 0.3795, 0.7272, 0.8131], ["O", 0.156, 0.0591, 0.6107], ["La", 0.6934, 0.5882, 0.9033], ["O", 0.3269, 0.3429, 0.4395], ["O", 0.4862, 0.5138, 0.4709], ["O", 0.3108, 0.8865, 0.6883], ["O", 0.0798, 0.296, 0.7934], ["La", 0.6593, 0.1371, 0.6821], ["O", 0.278, 0.8086, 0.4662], ["La", 0.8825, 0.3327, 0.5096], ["O", 0.0363, 0.3393, 0.899], ["La", 0.8185, 0.3812, 0.6193], ["O", 0.8241, 0.5245, 0.9504], ["O", 0.1189, 0.5994, 0.4405], ["O", 0.1625, 0.937, 0.5291], ["Ti", 0.2908, 0.7859, 0.5262], ["O", 0.3913, 0.334, 0.9738], ["O", 0.8642, 0.5591, 0.6542], ["La", 0.1364, 0.2955, 0.5833], ["O", 0.5217, 0.6109, 0.7316], ["O", 0.5076, 0.7004, 0.942], ["O", 0.7223, 0.3715, 0.8786], ["O", 0.4548, 0.1824, 0.7049], ["O", 0.9081, 0.5607, 0.8576], ["La", 0.7467, 0.0125, 0.827], ["O", 0.8532, 0.1054, 0.7095], ["La", 0.2581, 0.4902, 0.4979], ["La", 0.1744, 0.8562, 0.7461], ["O", 0.1068, 0.6578, 0.7768], ["O", 0.1437, 0.7045, 0.8806], ["O", 0.3478, 0.9118, 0.9718], ["O", 0.5346, 0.7022, 0.6304], ["O", 0.7326, 0.7418, 0.6976], ["La", 0.0636, 0.5475, 0.6918], ["O", 0.602, 0.9712, 0.7326], ["O", 0.6816, 0.2182, 0.6149], ["O", 0.7575, 0.2047, 0.4649], ["O", 0.1628, 0.6809, 0.5315], ["O", 0.4149, 0.3718, 0.6346], ["La", 0.7424, 0.5263, 0.7192], ["O", 0.775, 0.8044, 0.7926], ["O", 0.3967, 0.9399, 0.528], ["O", 0.8947, 0.4031, 0.4378], ["O", 0.6256, 0.1739, 0.8069], ["O", 0.911, 0.9097, 0.4399], ["O", 0.0278, 0.796, 0.6954], ["La", 0.0846, 0.1015, 0.8235], ["La", 0.16, 0.9048, 0.9172], ["La", 0.2496, 0.2791, 0.9114], ["O", 0.7426, 0.7551, 0.4705], ["La", 0.0158, 0.2426, 0.7187], ["O", 0.187, 0.0878, 0.8843], ["La", 0.819, 0.0531, 0.587], ["La", 0.528, 0.885, 0.5826], ["Ti", 0.8501, 0.8903, 0.9141], ["La", 0.5277, 0.3472, 0.8416], ["La", 0.2204, 0.4545, 0.7916]]}, "definitions": "The barrier for holes is the channel's valence edge less the insulator's, and that for electrons is the insulator's conduction edge less the channel's. By our own rule, the glass's valence edge passes over one filled level for every 20 anions, which in oxides usually puts it 0.2 to 0.7 eV under the highest, and with nitrogen can put it further. Its conduction edge passes over up to as many empty levels that are spread over fewer than ten atoms.", "run_times": ["r²SCAN and HSE06 on the channel's crystal in our DFT code (8 atoms): 15 s on 16 vCPUs (AMD EPYC).", "melt, quench and vibrations of the glass with PET-MAD, 6 runs (92 atoms): 1,781 to 1,910 s each on 4 vCPUs (AMD EPYC).", "r²SCAN relaxation of the glass in our DFT code, 6 runs (92 atoms): 167 to 620 s each on 16 vCPUs (AMD EPYC).", "levels of the glass in our DFT code, once with HSE06 and twice with dielectric-dependent PBE0, 6 runs (92 atoms): 241 to 458 s each on 16 vCPUs (AMD EPYC, Intel Xeon).", "melt and quench of the insulator on the channel with PET-MAD, 10 runs (207 atoms): 588 to 1,758 s each on 16 vCPUs (AMD EPYC, Intel Xeon).", "r²SCAN relaxation of the stack in our DFT code, 10 runs (207 atoms): 202 to 767 s each on 16 vCPUs (AMD EPYC, Intel Xeon)."]}